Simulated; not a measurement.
{"formula": "TiRhZnAl", "space_group": "F-43m", "property": "band gap", "method": {"name": "HSE06, without phonons or spin–orbit coupling, but for the values that name the coupling", "program": "dft", "known_error": "In our tests on 13 compounds of Ru, Rh or Os without moments, to which it gave under 2.3 eV, HSE06's gap was always wider than the measured one, by 0.35 eV on average."}, "notes": ["HSE06's band edges were sought on its k-mesh, at points where the ground state's bands lie at or near their edges, and where its own levels pointed to a narrower gap. So a place that symmetry doesn't fix is usually taken from those bands, and is only rough.", "The change that spin–orbit coupling makes to the gap is from HSE06 made self-consistent with it.", "Coordinates of k are in the reciprocal axes of the conventional cell."], "caution": "The crystal's structure or ground state is in some doubt; see the notes after the results.", "values": {"band_gap_eV": 0.21, "gap_type": "indirect", "valence_top_at": "L", "conduction_bottom_at": "X", "least_direct_gap_eV": 1.41, "least_direct_gap_at": "near k = (0.71, 0.71, 0.04)", "band_gap_with_spin_orbit_eV": 0.22, "least_direct_gap_with_spin_orbit_eV": 1.37}, "structure": {"cell": {"a": 6.109}, "sites": [["Ti", "4a", 0, 0, 0], ["Rh", "4c", 0.25, 0.25, 0.25], ["Zn", "4d", 0.75, 0.75, 0.75], ["Al", "4b", 0.5, 0.5, 0.5]], "relaxed_in": "r²SCAN", "starting_structure": "a calculated one from the Alexandria database"}, "ground_state": {"method": "r²SCAN", "program": "dft", "energy_above_hull_meV_per_atom": 54, "band_gap_eV": 0.0, "magnetic_order": "none"}, "notes_on_the_results": {"notes": ["The remaining notes are on the crystal's structure and ground state.", "The ground state's bands, in r²SCAN, touch or overlap only slightly, and that functional can close a real gap."]}, "run_times": {"this_property": ["HSE06 single point with band energies (4 atoms, 7×7×7 k-mesh, bands at 4 k-points): 12 s on 16 vCPUs (AMD EPYC).", "r²SCAN+SOC single point with band energies (4 atoms, 8×8×8 k-mesh, with a search for the band edges over many further k-points): 9 s on 4 vCPUs (AMD EPYC).", "HSE06+SOC single point with band energies (4 atoms, 7×7×7 k-mesh, bands at 3 k-points): 1.7 min on 16 vCPUs (AMD EPYC).", "Together these used 30 vCPU-minutes."]}}